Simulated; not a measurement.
{"formula": "Tl2MgHgCl6", "space_group": "P2_1/c", "property": "relaxed structure and formation energy", "method": {"name": "r²SCAN+rVV10", "program": "our DFT code"}, "notes": ["A learned potential took the relaxation's first steps, and DFT finished it. No distortion of lower symmetry was looked for, except any that an order of spins or orbitals brings, so the crystal may be unstable against one.", "The values with spin–orbit coupling rest on a further run, with no atom moved. All the others leave it out. In our tests on six compounds, our DFT code and VASP differed by 0.01 eV per atom on average in the coupling's effect on the formation energy.", "The hull is built from a list of measured and predicted phases of these elements, in the same method. Most of those were relaxed by a learned potential and then loosely by DFT, which in a few left the potential's cell as it was.", "Without spin–orbit coupling, which lowers free atoms of Tl, Pb, Bi and Po, the cohesive energy is too high.", "A label such as Cl1 counts that element's sites, in the structure's order.", "The formation energy is relative to hcp Tl, hcp Mg, solid Hg and Cl₂ molecules.", "Our list of phases has no other structure of this formula, so none was compared.", "Without spin–orbit coupling, the gap in r²SCAN+rVV10 of a halide of Tl or Pb is typically about 10% too narrow."], "values": {"formation_energy_eV_per_atom": -1.401, "energy_above_hull_meV_per_atom": 35, "cohesive_energy_eV_per_atom": 2.91, "band_gap_eV": 2.31, "gap_is_direct": false, "least_direct_gap_eV": 2.46, "density_g_per_cm3": 5.47, "volume_Å3_per_atom": 25.71, "magnetic_order": "none", "formation_energy_with_spin_orbit_eV_per_atom": -1.36, "band_gap_with_spin_orbit_eV": 2.31, "least_direct_gap_with_spin_orbit_eV": 2.46, "dimensions_of_bonding": 3, "is_polar": false, "nearest_neighbours_Å": {"Mg–Cl": 2.49, "Hg–Cl": 2.63, "Tl–Cl": 3.19}, "neighbours": {"Tl": "8 Cl at 3.19 to 3.51 Å [1 more Cl at 3.86 Å]", "Mg": "6 Cl (2 at 2.49, 2 at 2.50 and 2 at 2.51 Å) [MgCl₆ octahedron]", "Hg": "6 Cl (2 at 2.63, 2 at 2.65 and 2 at 2.70 Å) [HgCl₆ octahedron]", "Cl1": "1 Mg at 2.50 Å, 1 Hg at 2.70 Å and 2 Tl at 3.19 and 3.23 Å", "Cl2": "1 Mg at 2.51 Å, 1 Hg at 2.63 Å and 3 Tl (1 at 3.21, 1 at 3.38 and 1 at 3.51 Å)", "Cl3": "1 Mg at 2.49 Å, 1 Hg at 2.65 Å and 3 Tl (1 at 3.19, 1 at 3.40 and 1 at 3.47 Å)"}, "lowest_mixture_of_other_formulas": [{"formula": "TlHgCl3", "space_group": "Pnma", "share_of_atoms": 0.5, "formation_energy_eV_per_atom": -1.022, "structure_is_from": "the Materials Project"}, {"formula": "TlMgCl3", "space_group": "Pnma", "share_of_atoms": 0.5, "formation_energy_eV_per_atom": -1.85, "structure_is_from": "OQMD"}], "energy_above_that_mixture_meV_per_atom": 35}, "structure": {"cell": {"a": 6.996, "b": 7.165, "c": 12.383, "beta": 124.08}, "sites": [["Tl", "4e", 0.2631, 0.0559, 0.7499], ["Mg", "2a", 0, 0, 0], ["Hg", "2d", 0.5, 0, 0.5], ["Cl", "4e", 0.1786, -0.0004, 0.2401], ["Cl", "4e", 0.2209, 0.7077, 0.0283], ["Cl", "4e", 0.3226, 0.1934, 0.0305]], "relaxed_in": "r²SCAN+rVV10", "before_relaxation": {"source": "a calculated one from the Alexandria database", "space_group": "P2_1/c", "cell": {"a": 7.171, "b": 7.343, "c": 12.575, "beta": 124.56}, "sites": [["Tl", "4e", 0.2624, 0.0576, 0.7496], ["Mg", "2a", 0, 0, 0], ["Hg", "2d", 0.5, 0, 0.5], ["Cl", "4e", 0.1714, 0.006, 0.2396], ["Cl", "4e", 0.231, 0.7129, 0.0331], ["Cl", "4e", 0.3193, 0.1973, 0.034]]}}, "notes_on_the_results": {"notes": ["Through its 8 Cl, Tl shares faces with 1 Mg and 1 Hg, edges with 4 Tl, 2 Mg and 2 Hg, and corners with 6 Tl, 1 Mg and 1 Hg. Through its 6 Cl, Mg shares faces with 2 Tl, edges with 4 Tl, and corners with 2 Tl and 6 Hg. Through its 6 Cl, Hg shares faces with 2 Tl, edges with 4 Tl, and corners with 2 Tl and 6 Mg.", "No moments survive from a start with parallel spins.", "The band gap is indirect, from a point near k = (0.17, 0.4, −0.24) to Γ. The least direct gap lies at Γ. Here k is in the reciprocal axes of the conventional cell."], "on_the_method": {"known_error": "On compounds with a large volume per atom in our tests, it missed measured formation enthalpies by 0.06 eV per atom and volumes by 1.7% on average. Its competing phases and elements may have used any of our builds. Put on one zero, their energies agreed within 0.13 meV per atom in nine of ten, but about one magnetic run in fifty ended in another state."}}, "run_times": {"relaxation_and_ground_state": ["The learned potential PET-MAD, first guess at the structure, which DFT may not use (20 atoms): 12 s on 4 vCPUs (AMD EPYC).", "Our DFT code, r²SCAN+rVV10 single point (20 atoms, 24 k-points, spin-polarised): 10 s on 16 vCPUs (Intel Xeon).", "Our DFT code, r²SCAN+rVV10 single point (20 atoms, 18 k-points): 13 s on 4 vCPUs (Intel Xeon).", "Our DFT code, r²SCAN+rVV10 relaxation, 2 runs (20 atoms): 16 s (24 k-points, 6 steps) and 16 s (72 k-points, 2 steps) on 16 vCPUs (Intel Xeon).", "Our DFT code, r²SCAN+rVV10 single point with band energies, 3 runs (20 atoms, 24 k-points): from 6 s (bands at 15 k-points) to 20 s (bands at 54 k-points) on 16 vCPUs (Intel Xeon), summing to 40 s.", "Our DFT code, r²SCAN+rVV10+SOC single point with band energies (20 atoms, 18 k-points, bands at 14 k-points): 15 s on 16 vCPUs (Intel Xeon).", "Together these used 28 vCPU-minutes."]}}